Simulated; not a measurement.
{"formula": "Y2Cr4Zn3C3", "space_group": "C2/c", "property": "Bader charges", "method": {"name": "r²SCAN, with Bader's analysis of the density", "program": "our DFT code", "known_error": "In our tests on over 100 crystals, our DFT code's and VASP's mean charges of an element differed by 0.01 e in the median, and by about 0.3 e at most, in perchlorates, where our DFT code's match a calculation with all the electrons."}, "notes": ["Sites are numbered by element in the order of the structure's list, and are given only where an element's atoms differ by 0.05 e or more.", "A Bader charge is not an oxidation state: in a salt it's usually smaller, and in an alloy it also counts how the atoms share the space.", "Our own script averages the atoms' charges, and gives any maximum of the density on a bond between two like atoms of a non-metal or metalloid to those atoms.", "Electrons between the atoms, as in an electride, count as an atom's unless the density has a maximum there.", "The remaining notes are on the crystal's structure and ground state.", "r²SCAN puts the magnetic metals Cr, Fe and Co too low in energy beside many of their compounds, so one that has been made can seem unstable, most of all where that element is among its competing phases.", "r²SCAN can give a metal moments that are too large, or that the real one lacks, and can choose the wrong order."], "structure": {"cell": {"a": 9.258, "b": 5.344, "c": 13.583, "beta": 103.2}, "sites": [["Y", "8f", 0.0396, 0.0789, 0.8816], ["Cr", "8f", 0.1075, 0.4047, 0.0713], ["Cr", "8f", 0.2325, 0.423, 0.4286], ["Zn", "4e", 0, 0.4238, 0.25], ["Zn", "8f", 0.248, 0.1651, 0.25], ["C", "4c", 0.25, 0.25, 0], ["C", "8f", 0.0889, 0.2675, 0.4998]], "relaxed_in": "r²SCAN", "starting_structure": "a calculated one from the Open Quantum Materials Database"}, "values": {"mean_charges_e": {"Y": 1.69, "Cr": 0.91, "Zn": -0.65, "C": -1.7}, "charges_of_unlike_sites_e": {"C1": -1.73, "C2": -1.68}, "mean_basin_volumes_Å3": {"Y": 14.2, "Cr": 11.0, "Zn": 18.7, "C": 11.8}}, "ground_state": {"method": "r²SCAN", "program": "our DFT code", "energy_above_hull_meV_per_atom": 14, "magnetic_order": "antiferromagnetic"}, "run_times": {"this_property": ["Our DFT code, r²SCAN single point with Bader charges (24 atoms, 288 k-points, spin-polarised): 5.8 min on 16 vCPUs (Intel Xeon)."]}}